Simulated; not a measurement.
{"formula": "Zr6In2Al", "space_group": "P-62m", "property": "optical response and colour of a metal", "method": {"name": "r²SCAN", "program": "dft", "known_error": "In our tests on 21 metals, its reflectance near 633 nm missed the measured one by 4 percentage points in the median, but by 19 to 28 in copper, TiN and AuAl₂, and in an earlier test by 38 in VN."}, "notes": ["The spectrum is that of independent particles, without local fields or spin–orbit coupling. The free electrons' damping isn't calculated, but taken as 0.1 eV. The transitions between bands are smeared by 0.1 eV, and their lifetimes, which would smooth peaks and dips, are left out.", "A reflectance is a flat surface's at normal incidence, and the colour is that of its mirror reflection in daylight. They and ε are means over polarisations. The film is free-standing and has that mean ε, and the sunlight is AM1.5G. The sphere is far smaller than the wavelength, and a value for a range is a mean over photon energy. The dip is the lowest clear local minimum from 390 to 750 nm, and its place is only rough.", "The lowest plasmon is taken as the first energy at which ε₁ rises through zero with an ε₂ under 2, or under 5 if that zero is sharp. The strongest peak of energy loss can lie far higher. Over 8 eV ε₁ often grazes zero, so the plasmon can be many eV wide, and another zero could have counted. Its energy hasn't been tested against measurement."], "caution": "Some of these results are doubtful; see the notes after them.", "structure": {"cell": {"a": 8.06, "c": 3.606}, "sites": [["Zr", "3f", 0.2649, 0, 0], ["Zr", "3g", 0.6148, 0, 0.5], ["In", "2c", "1/3", "2/3", 0], ["Al", "1b", 0, 0, 0.5]], "relaxed_in": "r²SCAN", "starting_structure": "a calculated one from the Alexandria database"}, "values": {"unscreened_plasma_energy_of_free_electrons_eV": 3.57, "least_unscreened_plasma_energy_over_polarisations_eV": 1.68, "polarisation_of_plasmon_and_onset": "along c", "lowest_plasmon_eV": 15.1, "interband_onset_eV": null, "reflectance_percent": {"450 nm": 45, "550 nm": 41, "633 nm": 55, "650 nm": 55}, "permittivity_at_633_nm": {"ε1": -3.3, "ε2": 18}, "dip_in_reflectance": {"wavelength_nm": 530, "reflectance_percent": 40}, "interband_ε2": {"0.5 eV": 35, "0.75 eV": 34, "1 eV": 30, "1.25 eV": 19, "1.5 eV": 24, "2 eV": 16, "3 eV": 12, "5 eV": 6.9}, "plasmonic_quality_−ε1/ε2_at_633_nm": 0.19, "colour_CIELAB": {"L*": 73, "a*": 10, "b*": 1, "C*": 10}, "sunlight_absorbed_by_an_opaque_piece_percent": 45, "daylight_through_a_10_nm_film_percent": 35, "width_of_hyperbolic_range_eV": 0.0, "absorption_of_a_small_sphere_in_water_um2_per_um3": {"400 to 700 nm": 18, "700 to 1350 nm": 6.1}, "mean_interband_ε2_from_800_to_2500_nm": 28}, "ground_state": {"method": "r²SCAN", "program": "dft", "energy_above_hull_meV_per_atom": 79, "magnetic_order": "none"}, "notes_on_the_results": {"notes": ["The free electrons' plasma energy is 3.57 eV (1.7 across c and 5.7 along c). The plasmon is given for light polarised along c, where the crystal conducts best. That polarisation's ε₁ first rises through zero at 2.17 eV, but with an ε₂ of 7.9 that is too damped to count as a plasmon. The lowest zero that is sharp, or has little loss, is the plasmon at 15.10 eV.", "Up to 8 eV, the mean ε₂ of the transitions between bands has local peaks of 14 at 2.7 eV and 8.9 at 7.1 eV. For light polarised along c, the ε₂ of the transitions between bands is already over 1 at 0.3 eV, the lowest energy that is looked at, so no onset is given. A clear window, in which it stays under 1 just above the plasmon, is looked for only where the plasmon lies under 5 eV.", "At 633 nm, depending on the polarisation, it reflects 58% across c and 50% along c, a contrast of 7 points by the unrounded values.", "Between 0.5 and 5 eV, a small sphere of it in water absorbs with its most prominent peak at 2.16 eV, where its cross-section for each volume is 20 μm² per μm³ and ε is −0.22 + 8.0i for the polarisation that absorbs most. By 5 eV that cross-section has risen further, to 72. The sphere's plasmon needs ε₁ near −3.5 and a small ε₂.", "From 0.3 eV, the lowest energy that is looked at, to 1.72 eV, ε₁ is negative for one polarisation and positive for another, and that is the widest of several such stretches. But to count as hyperbolic it has to be larger in size than ε₂ in both, and no such range is 0.05 eV wide. Within that stretch it comes nearest at 0.60 eV, where ε is 23 + 42i across c and −76 + 35i along c.", "Its free electrons move almost only along one direction. Such a metal often opens a gap by a Peierls distortion, which needs a larger cell or less symmetry than the relaxation allows."]}, "run_times": {"this_property": ["r²SCAN single point with independent-particle optics (9 atoms, 432 k-points, 141 bands, k·p interpolation between the k-points): 1.8 min on 4 vCPUs (Intel Xeon)."]}}